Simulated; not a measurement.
{"formula": "C9H8O4S", "space_group": "P-1", "property": "self-trapping of a carrier as a small polaron", "of": {"carrier": "hole"}, "method": {"name": "r²SCAN+rVV10 supercell at one k-point, searched from several distortions in PBEsol, with the carrier's self-interaction avoided by taking its energy from an orbital of the distorted, neutral cell and its forces from a run with a twentieth of it", "program": "VASP 6.6.1, with our DFT code for the permittivities", "known_error": "In 34 cases in oxides and halides, of which only three were free holes, it agreed with measurement on whether a carrier traps itself."}, "notes": ["A starting distortion around a single atom was calculated for S and C, and for no other element.", "Only a few of the crystal's bonds and sites were distorted, so a trap elsewhere isn't ruled out.", "The remaining notes are on the crystal's structure and ground state.", "In a crystal of molecules, the gap in r²SCAN+rVV10 was typically 35 to 45% narrower than by G₀W₀ in our tests."], "structure": {"cell": {"a": 4.93, "b": 9.193, "c": 10.487, "alpha": 69.69, "beta": 80.23, "gamma": 78.25}, "sites": [["C", "2i", 0.0872, 0.4215, 0.276], ["C", "2i", 0.0892, 0.2974, 0.7901], ["C", "2i", 0.0874, 0.7147, 0.2957], ["C", "2i", 0.0865, 0.4475, 0.8001], ["C", "2i", 0.2469, 0.9794, 0.8264], ["C", "2i", 0.2593, 0.4361, 0.3607], ["C", "2i", 0.2587, 0.584, 0.369], ["C", "2i", 0.2612, 0.4692, 0.8898], ["C", "2i", 0.3555, 0.9956, 0.6797], ["H", "2i", 0.0314, 0.9586, 0.8485], ["H", "2i", 0.0823, 0.3081, 0.2672], ["H", "2i", 0.102, 0.8265, 0.3043], ["H", "2i", 0.3718, 0.8754, 0.8904], ["H", "2i", 0.3023, 0.9407, 0.5266], ["H", "2i", 0.3931, 0.3339, 0.4188], ["H", "2i", 0.3944, 0.6006, 0.4322], ["H", "2i", 0.3697, 0.6166, 0.9539], ["O", "2i", 0.2136, 0.933, 0.6228], ["O", "2i", 0.2356, 0.6136, 0.8922], ["O", "2i", 0.4204, 0.3594, 0.9597], ["O", "2i", 0.4394, 0.9419, 0.3789], ["S", "2i", 0.307, 0.1321, 0.884]], "relaxed_in": "r²SCAN+rVV10", "starting_structure": "a measured one from the Crystallography Open Database"}, "values": {"trapping_energy_eV": 0.0}, "ground_state": {"method": "r²SCAN+rVV10", "program": "our DFT code", "energy_above_hull_meV_per_atom": 179, "magnetic_order": "none"}, "notes_on_the_results": {"notes": ["The supercell has 88 atoms, and its images lie 9.5 Å apart. In that cell, at one mean-value k-point, away from Γ, VASP relaxed six starting distortions with PBEsol, in which none bound the hole, and then the likeliest of them with r²SCAN+rVV10. In r²SCAN+rVV10, at that k-point, the undistorted cell's highest filled orbital is 54% on S and 41% on C, counting only what lies within spheres about the atoms.", "No self-trapped hole was found. From the likeliest starting structure it spread too far to count as localised in both functionals, even when the forces that it exerts on the atoms were artificially increased. So the trapping energy is given as 0. A large polaron, wider than the cell, isn't ruled out.", "The remaining notes are on the crystal's structure and ground state.", "Its volume ends 7% smaller than in the measured structure from which it began. The calculation leaves out thermal and zero-point expansion."]}, "run_times": {"this_property": ["Our DFT code, r²SCAN single point, 2 runs (44 atoms): 6 s (24 k-points) and 16 s (96 k-points) on 16 vCPUs (AMD EPYC).", "Our DFT code, r²SCAN single point with band energies, 3 runs (44 atoms, 24 k-points): from 11 s (bands at 15 k-points) to 16 s (bands at 46 k-points) on 16 vCPUs, summing to 43 s.", "Our DFT code, r²SCAN DFPT Γ-point phonons, permittivity and Born charges with their ground state (44 atoms, 36 k-points, further k-points of its own for the field's response): 2.4 min on 16 vCPUs (Intel Xeon)."]}}